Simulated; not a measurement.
{"formula": "Hf3ZrNi2", "space_group": "Cmcm", "property": "optical response and colour of a metal", "method": {"name": "r²SCAN", "program": "dft", "known_error": "In our tests on 21 metals, its reflectance near 633 nm missed the measured one by 4 percentage points in the median, but by 19 to 28 in copper, TiN and AuAl₂, and in an earlier test by 38 in VN."}, "notes": ["The spectrum is that of independent particles, without local fields or spin–orbit coupling. The free electrons' damping isn't calculated, but taken as 0.1 eV. The transitions between bands are smeared by 0.1 eV, and their lifetimes, which would smooth peaks and dips, are left out.", "A reflectance is a flat surface's at normal incidence, and the colour is that of its mirror reflection in daylight. They and ε are means over polarisations. The film is free-standing and has that mean ε, and the sunlight is AM1.5G. The sphere is far smaller than the wavelength, and a value for a range is a mean over photon energy.", "The lowest plasmon is taken as the first energy at which ε₁ rises through zero with an ε₂ under 2, or under 5 if that zero is sharp. The strongest peak of energy loss can lie far higher. Over 8 eV ε₁ often grazes zero, so the plasmon can be many eV wide, and another zero could have counted. Its energy hasn't been tested against measurement."], "structure": {"cell": {"a": 9.265, "b": 8.878, "c": 5.21}, "sites": [["Hf", "4c", 0, 0.0856, 0.25], ["Hf", "8g", 0.1623, 0.7499, 0.25], ["Zr", "4c", 0, 0.4184, 0.25], ["Ni", "8e", 0.2453, 0, 0]], "relaxed_in": "r²SCAN", "starting_structure": "a calculated one from the Alexandria database"}, "values": {"unscreened_plasma_energy_of_free_electrons_eV": 2.24, "least_unscreened_plasma_energy_over_polarisations_eV": 2.0, "polarisation_of_plasmon_and_onset": "along c", "lowest_plasmon_eV": 16.35, "interband_onset_eV": null, "reflectance_percent": {"450 nm": 53, "550 nm": 60, "633 nm": 62, "650 nm": 63}, "permittivity_at_633_nm": {"ε1": -7.2, "ε2": 22}, "interband_ε2": {"0.5 eV": 131, "0.75 eV": 95, "1 eV": 56, "1.25 eV": 45, "1.5 eV": 33, "2 eV": 22, "3 eV": 12, "5 eV": 6.5}, "plasmonic_quality_−ε1/ε2_at_633_nm": 0.32, "colour_CIELAB": {"L*": 82, "a*": 0, "b*": 6, "C*": 6}, "sunlight_absorbed_by_an_opaque_piece_percent": 35, "daylight_through_a_10_nm_film_percent": 23, "width_of_hyperbolic_range_eV": 0.0, "absorption_of_a_small_sphere_in_water_um2_per_um3": {"400 to 700 nm": 17, "700 to 1350 nm": 3.7}, "mean_interband_ε2_from_800_to_2500_nm": 67}, "ground_state": {"method": "r²SCAN", "program": "dft", "energy_above_hull_meV_per_atom": 24, "magnetic_order": "none"}, "notes_on_the_results": {"notes": ["The free electrons' plasma energy is 2.24 eV (2.3 along a, 2.0 along b and 2.4 along c). The plasmon is given for light polarised along c, where the crystal conducts best. That polarisation's ε₁ first rises through zero at 0.18 eV, but with an ε₂ of 217 that is too damped to count as a plasmon. The lowest zero that is sharp, or has little loss, is the plasmon at 16.35 eV.", "For light polarised along c, the ε₂ of the transitions between bands is already over 1 at 0.3 eV, the lowest energy that is looked at, so no onset is given. A clear window, in which it stays under 1 just above the plasmon, is looked for only where the plasmon lies under 5 eV.", "At 633 nm, depending on the polarisation, it reflects 62% along a, 60% along b and 64% along c, a contrast of 4 points.", "The absorption of a small sphere of it in water has no strong, clear peak between 0.5 and 5 eV, but rises to 75 μm² per μm³ by 5 eV. The sphere's plasmon needs ε₁ near −3.5 and a small ε₂.", "From 5.06 eV to 5.89 eV, ε₁ is negative for one polarisation and positive for another, and that is the widest of several such stretches. But to count as hyperbolic it has to be larger in size than ε₂ in both, and no such range is 0.05 eV wide. Within that stretch it comes nearest at 5.24 eV, where ε is 0.61 + 6.2i along a, −1.5 + 5.5i along b and −2.2 + 7.4i along c."]}, "run_times": {"this_property": ["r²SCAN single point with independent-particle optics (12 atoms, 300 k-points, 150-point k-mesh for the optics, 250 bands, k·p interpolation between the k-points): 5.7 min on 4 vCPUs (Intel Xeon)."]}}